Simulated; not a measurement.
{"formula": "B", "space_group": "Pnnm", "property": "point defect", "of": {"defect": "interstitial B"}, "method": {"name": "HSE06 supercell at one k-point, with the atoms held where r²SCAN left them after a search in PBEsol, and corrected for its size", "program": "VASP 6.6.1, with our DFT code for the band gap and the permittivities, and pydefect 0.10.1 for the correction", "known_error": "This sort of defect wasn't checked systematically, but donors' levels deeper than 0.1 eV were 0.3 eV from measured ones on average, and anion vacancies' 0.5 eV."}, "notes": ["Charges from +3 to +1 were calculated, in a supercell of 112 atoms whose images lie 10.1 Å apart. There, at one mean-value k-point, away from Γ, VASP relaxed eight defect structures with PBEsol, and then, with r²SCAN, the best at each charge that the defect held. A relaxation stops, often at its first step in the second functional, once it is predicted to gain under 4 meV more in the first or 8 meV in the second, and that gain is counted. One that runs out of steps may have up to 50 meV left. The size correction (after Kumagai and Oba) uses a static permittivity of 9 to 21 by axis.", "Only its likeliest places were calculated, so a lower one may have been missed. Only the nearest neighbours are listed, so longer bonds may be left out.", "A shallow level's depth isn't the hybrid's own, since the model takes its mass and permittivity from the study in r²SCAN.", "The remaining notes are on the crystal's structure and ground state.", "A real form can lie above another if it is made at high pressure or temperature. DFT can also misrank two forms, as r²SCAN puts rutile above anatase, and hcp Co above bcc.", "The gap in r²SCAN is typically 20 to 30% too narrow, by our tests."], "caution": "Some of these results are doubtful; see the notes after them.", "values": {"host_band_gap_eV": 2.21, "stable_charges": [3, 1, 0], "further_charges_may_be_stable": true, "transition_levels": [{"charges": "+3/+1", "above_valence_band_eV": 0.38, "below_conduction_band_eV": 1.84}, {"charges": "+1/0", "above_valence_band_eV": 2.17, "below_conduction_band_eV": 0.04, "kind": "shallow donor"}]}, "structure": {"cell": {"a": 5.032, "b": 5.6, "c": 6.935}, "sites": [["B", "4g", 0.1479, 0.2292, 0], ["B", "4g", 0.3302, 0.9807, 0], ["B", "4g", 0.3357, 0.4924, 0], ["B", "8h", 0.1531, 0.4072, 0.2081], ["B", "8h", 0.1606, 0.7192, 0.1253]], "relaxed_in": "r²SCAN", "starting_structure": "a calculated one from the Materials Project"}, "ground_state": {"method": "r²SCAN", "program": "our DFT code", "energy_above_hull_meV_per_atom": 29, "magnetic_order": "none"}, "notes_on_the_results": {"notes": ["VASP then ran HSE06 on three of the defect's structures and on the perfect cell, with the atoms held. Those are the states that were stable in r²SCAN or might become so, and the hybrid hasn't tested any other charge. The valence-band top is the perfect cell's highest level, moved by r²SCAN's step from its k-point to the true top, and the gap of 2.2 eV is HSE06's by our DFT code.", "As the Fermi level rises through the gap, the defect's charge goes from +3 to +1, then 0. (+3/+1) lies 0.38 eV above the valence-band top and 1.84 eV below the conduction-band bottom. It takes more than one electron at once, but there the charge +2 lies 0.02 eV higher, so near that a negative U isn't shown. (+1/0) is shallow: no supercell had that charge, and a hydrogen-like model with a calculated band mass of 0.51 free-electron masses binds it by roughly 0.043 eV. No negative state was found to be stable in the gap.", "Counting from the valence-band top, the study from r²SCAN's energies, in the same gap, has (+3/+2) at 0.41 eV; (+2/+1) at 0.49 eV; (+1/0) shallow, about 0.043 eV from the conduction-band bottom by a hydrogen-like model.", "At a charge of +3, it has 9 B at 1.76 to 2.08 Å. At a charge of +1, it has 6 B at 1.54 to 1.82 Å.", "No run was made at a charge of 0, so a deeper state there isn't ruled out. No run was made at a negative charge, since the search stops where PBEsol shows no level of the defect's own for more electrons, so such a state isn't ruled out.", "The remaining notes are on the crystal's structure and ground state.", "Another structure of this formula, a measured one (COD 9017847) in space group R-3m, lies 29 meV per atom below the crystal."]}, "run_times": {"this_property": ["Our DFT code, r²SCAN single point (28 atoms, 48 k-points): 5 s on 4 vCPUs (AMD EPYC).", "Our DFT code, HSE06 single point with band energies (28 atoms, 54 k-points, bands at 7 k-points): 84 s on 16 vCPUs (AMD EPYC).", "Our DFT code, r²SCAN single point with band energies (28 atoms, 108 k-points, bands at 4 k-points): 21 s on 4 vCPUs (AMD EPYC 7R43).", "Our DFT code, r²SCAN DFPT Γ-point phonons, permittivity and Born charges with their ground state (28 atoms, 72 k-points, further k-points of its own for the field's response): 5 s on one H100 GPU.", "pydefect, finite-size charge corrections, 14 runs: 2 to 3 s each on 4 vCPUs, summing to 30 s.", "Its runs, timed or not, include those on the perfect crystal, and the semilocal search for the defect's structures."]}}